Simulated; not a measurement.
{"series": "Wet etching of Si(OH)₃–OSi(NH₂)₃, with 3 further water molecules", "what_changes": "the etchant", "about": "These values are gathered from the members' own records, and the series may have further members that aren't given here. A pair of members is compared in the methods that have both. The methods disagree on it if two put it in opposite orders, each by more than any stated margin, and it's otherwise too close to tell if one is within that margin. Signs are counted likewise. A percentage is null where the mean size is within the margin. Agreement between methods doesn't show that they're right.", "quantities": [{"quantity": "the free-energy barrier at 25 °C, in kJ/mol, as the largest rise from the separate reactants, their complex or an intermediate", "methods_and_checks": ["Each cluster is a free molecule, whose name gives the bond that breaks after a dash, or as atoms 1 and 2 of its SMILES, and one step's rate isn't a film's etch rate. The functionals' values are def2-TZVPD single points by PySCF 2.15.1, in SMD water unless another continuum is named, on B3LYP-D4's structures, which a learned potential proposed, and with B3LYP-D4's vibrations. Any CCSD(T) is Psi4 1.11's DLPNO, with MP2's correction to the basis limit and ωB97M-V's solvation. The separate reactants are the cluster alone, and the etchant with its waters, each at 1 mol/L but for water, which is pure. Every method's barrier is along the path whose top is the lowest found by ωB97M-V, though it may start from a minimum beside that path, and every method's highest free energy is on that same path, which needn't be the lowest by the other methods. These calculations missed their check against measurements. ωB97M-V's barriers are 13 kJ/mol (17%) off on average for molecules in water, and order 49 of 53 clearly different pairs rightly, but its differences are about as far off as the measured ones are large. Against films' etch rates it's 27 kJ/mol (30%) off for Si, Ge and their compounds, and 44 (54%) too low for metals' oxides. It orders only 24 of 35 clear pairs of films rightly, and wrongly makes nitride faster than silica in dilute HF, and Ge slower than Si in H₂O₂.", {"for": ["OH⁻", "H₃O⁺ (hydrolysis)", "water, helped by H₃PO₄"], "about": "Water's own path also runs in such a bath, so a barrier above water's doesn't mean that this etchant slows the step."}, {"for": ["HF with H₃O⁺"], "about": "The etchant's parts start together, and the cost of bringing them together from a dilute bath is left out."}], "members": [{"member": "water", "note": "Associative.", "ωB97M-V": 77.2, "PBE0-D3(BJ)": 75.3, "r²SCAN-D4": 67.9, "LC-ωPBE-D3(BJ)": 71.9, "ωB97M-V in C-PCM": 83.5}, {"member": "OH⁻", "note": "Associative.", "ωB97M-V": 56.2, "PBE0-D3(BJ)": 64.5, "r²SCAN-D4": 61.9, "LC-ωPBE-D3(BJ)": 59.2, "ωB97M-V in C-PCM": 56.0}, {"member": "H₃O⁺ (hydrolysis)", "note": "Associative.", "ωB97M-V": 92.4, "PBE0-D3(BJ)": 103.9, "r²SCAN-D4": 96.7, "LC-ωPBE-D3(BJ)": 98.3, "ωB97M-V in C-PCM": 104.1}, {"member": "HF", "note": "Associative.", "ωB97M-V": 42.1, "PBE0-D3(BJ)": 49.6, "r²SCAN-D4": 44.5, "LC-ωPBE-D3(BJ)": 49.9, "ωB97M-V in C-PCM": 42.6}, {"member": "F⁻", "note": "Associative.", "ωB97M-V": 59.2, "PBE0-D3(BJ)": 58.3, "r²SCAN-D4": 49.2, "LC-ωPBE-D3(BJ)": 67.3, "ωB97M-V in C-PCM": 58.5}, {"member": "HF₂⁻", "note": "Associative.", "ωB97M-V": 41.7, "PBE0-D3(BJ)": 50.6, "r²SCAN-D4": 46.7, "LC-ωPBE-D3(BJ)": 47.4, "ωB97M-V in C-PCM": 47.1}, {"member": "HF with H₃O⁺", "note": "Associative. Its zero leaves out the coming together of HF and H₃O⁺ from a dilute bath, whose free energy is +21 kJ/mol by ωB97M-V at 1 mol/L, from three waters round each.", "ωB97M-V": 29.8, "PBE0-D3(BJ)": 42.4, "r²SCAN-D4": 34.8, "LC-ωPBE-D3(BJ)": 34.4, "ωB97M-V in C-PCM": 33.2}, {"member": "H₃PO₄", "note": "Associative.", "ωB97M-V": 66.1, "PBE0-D3(BJ)": 70.2, "r²SCAN-D4": 63.1, "LC-ωPBE-D3(BJ)": 61.7, "ωB97M-V in C-PCM": 71.1}, {"member": "water, helped by H₃PO₄", "note": "Associative.", "ωB97M-V": 81.2, "PBE0-D3(BJ)": 91.3, "LC-ωPBE-D3(BJ)": 81.2}]}, {"quantity": "the path's highest free energy above the separate reactants at 25 °C, in kJ/mol", "methods_and_checks": ["Each cluster is a free molecule, whose name gives the bond that breaks after a dash, or as atoms 1 and 2 of its SMILES, and one step's rate isn't a film's etch rate. The functionals' values are def2-TZVPD single points by PySCF 2.15.1, in SMD water unless another continuum is named, on B3LYP-D4's structures, which a learned potential proposed, and with B3LYP-D4's vibrations. Any CCSD(T) is Psi4 1.11's DLPNO, with MP2's correction to the basis limit and ωB97M-V's solvation. The separate reactants are the cluster alone, and the etchant with its waters, each at 1 mol/L but for water, which is pure. Every method's barrier is along the path whose top is the lowest found by ωB97M-V, though it may start from a minimum beside that path, and every method's highest free energy is on that same path, which needn't be the lowest by the other methods. These calculations missed their check against measurements. ωB97M-V's barriers are 13 kJ/mol (17%) off on average for molecules in water, and order 49 of 53 clearly different pairs rightly, but its differences are about as far off as the measured ones are large. Against films' etch rates it's 27 kJ/mol (30%) off for Si, Ge and their compounds, and 44 (54%) too low for metals' oxides. It orders only 24 of 35 clear pairs of films rightly, and wrongly makes nitride faster than silica in dilute HF, and Ge slower than Si in H₂O₂.", {"for": ["OH⁻", "H₃O⁺ (hydrolysis)", "water, helped by H₃PO₄"], "about": "Water's own path also runs in such a bath, so a barrier above water's doesn't mean that this etchant slows the step."}, {"for": ["HF with H₃O⁺"], "about": "The etchant's parts start together, and the cost of bringing them together from a dilute bath is left out."}], "members": [{"member": "water", "ωB97M-V": 77.2, "PBE0-D3(BJ)": 67.4, "r²SCAN-D4": 58.9, "LC-ωPBE-D3(BJ)": 71.9, "ωB97M-V in C-PCM": 83.5}, {"member": "OH⁻", "ωB97M-V": 46.3, "PBE0-D3(BJ)": 50.4, "r²SCAN-D4": 44.6, "LC-ωPBE-D3(BJ)": 53.6, "ωB97M-V in C-PCM": 50.1}, {"member": "H₃O⁺ (hydrolysis)", "ωB97M-V": 70.5, "PBE0-D3(BJ)": 73.4, "r²SCAN-D4": 67.9, "LC-ωPBE-D3(BJ)": 75.8, "ωB97M-V in C-PCM": 72.5}, {"member": "HF", "ωB97M-V": 26.8, "PBE0-D3(BJ)": 28.4, "r²SCAN-D4": 20.8, "LC-ωPBE-D3(BJ)": 31.6, "ωB97M-V in C-PCM": 29.0}, {"member": "F⁻", "ωB97M-V": 59.2, "PBE0-D3(BJ)": 58.3, "r²SCAN-D4": 49.2, "LC-ωPBE-D3(BJ)": 67.3, "ωB97M-V in C-PCM": 58.5}, {"member": "HF₂⁻", "ωB97M-V": 39.9, "PBE0-D3(BJ)": 42.3, "r²SCAN-D4": 30.3, "LC-ωPBE-D3(BJ)": 46.7, "ωB97M-V in C-PCM": 47.1}, {"member": "HF with H₃O⁺", "ωB97M-V": -5.1, "PBE0-D3(BJ)": -0.5, "r²SCAN-D4": -4.9, "LC-ωPBE-D3(BJ)": -3.4, "ωB97M-V in C-PCM": -10.7}, {"member": "H₃PO₄", "ωB97M-V": 43.0, "PBE0-D3(BJ)": 37.6, "r²SCAN-D4": 29.3, "LC-ωPBE-D3(BJ)": 36.2, "ωB97M-V in C-PCM": 45.6}, {"member": "water, helped by H₃PO₄", "ωB97M-V": 62.1, "PBE0-D3(BJ)": 61.7, "r²SCAN-D4": 57.0, "LC-ωPBE-D3(BJ)": 58.5}]}, {"quantity": "the free energy of the whole reaction with the neutral reagent, between separate molecules with no explicit water at 25 °C, in kJ/mol", "methods_and_checks": ["Each cluster is a free molecule, whose name gives the bond that breaks after a dash, or as atoms 1 and 2 of its SMILES, and one step's rate isn't a film's etch rate. The functionals' values are def2-TZVPD single points by PySCF 2.15.1, in SMD water unless another continuum is named, on B3LYP-D4's structures, which a learned potential proposed, and with B3LYP-D4's vibrations. Any CCSD(T) is Psi4 1.11's DLPNO, with MP2's correction to the basis limit and ωB97M-V's solvation. The separate reactants are the cluster alone, and the etchant with its waters, each at 1 mol/L but for water, which is pure.", "Against eight measured equilibria, ωB97M-V's net reactions are 28 kJ/mol (109%) too favourable for the four in which HF replaces a borate's OH, and 6 (47%) off on average for the rest.", {"for": ["HF"], "about": "Against the NBS tables (Wagman et al., J. Phys. Chem. Ref. Data 11, Suppl. 2, 1982), ωB97M-V in SMD hydrates a lone HF 14 kJ/mol (43%) too weakly, and a water 4 kJ/mol (16%) too strongly, which by itself makes the side with HF too high."}], "members": [{"member": "water", "ωB97M-V": 6.0, "PBE0-D3(BJ)": 9.6, "r²SCAN-D4": 7.6, "LC-ωPBE-D3(BJ)": 9.6, "CCSD(T)": 6.3, "ωB97M-V in C-PCM": 5.4}, {"member": "HF", "ωB97M-V": -28.2, "PBE0-D3(BJ)": -23.2, "r²SCAN-D4": -28.6, "LC-ωPBE-D3(BJ)": -23.5, "CCSD(T)": -28.8, "ωB97M-V in C-PCM": -26.4}, {"member": "H₃PO₄", "ωB97M-V": 13.4, "PBE0-D3(BJ)": 16.6, "r²SCAN-D4": 16.0, "LC-ωPBE-D3(BJ)": 15.1, "CCSD(T)": 12.0, "ωB97M-V in C-PCM": 11.0}], "agreement": {"margin": 4.0, "all methods": {"on_each_member's_sign": {"agree": 3, "disagree": 0}, "on_each_pair's_order": {"agree": 3, "disagree": 0}}, "PBE0-D3(BJ) against ωB97M-V": {"on_each_member's_sign": {"agree": 3, "disagree": 0}, "on_each_pair's_order": {"agree": 3, "disagree": 0}, "mean_difference": 3.93, "mean_absolute_difference_as_percent_of_the_mean_size": 24.8, "mean_absolute_difference_in_changes_between_members_as_percent_of_their_mean_size": 4.3}, "r²SCAN-D4 against ωB97M-V": {"on_each_member's_sign": {"agree": 3, "disagree": 0}, "on_each_pair's_order": {"agree": 3, "disagree": 0}, "mean_difference": 1.27, "mean_absolute_difference_as_percent_of_the_mean_size": 9.7, "mean_absolute_difference_in_changes_between_members_as_percent_of_their_mean_size": 7.2}, "LC-ωPBE-D3(BJ) against ωB97M-V": {"on_each_member's_sign": {"agree": 3, "disagree": 0}, "on_each_pair's_order": {"agree": 3, "disagree": 0}, "mean_difference": 3.33, "mean_absolute_difference_as_percent_of_the_mean_size": 21.0, "mean_absolute_difference_in_changes_between_members_as_percent_of_their_mean_size": 7.2}, "CCSD(T) against ωB97M-V": {"on_each_member's_sign": {"agree": 3, "disagree": 0}, "on_each_pair's_order": {"agree": 3, "disagree": 0}, "mean_difference": -0.567, "mean_absolute_difference_as_percent_of_the_mean_size": 4.8, "mean_absolute_difference_in_changes_between_members_as_percent_of_their_mean_size": 4.1}, "ωB97M-V in C-PCM against ωB97M-V": {"on_each_member's_sign": {"agree": 3, "disagree": 0}, "on_each_pair's_order": {"agree": 3, "disagree": 0}, "mean_difference": -0.4, "mean_absolute_difference_as_percent_of_the_mean_size": 10.1, "mean_absolute_difference_in_changes_between_members_as_percent_of_their_mean_size": 10.1}}}]}